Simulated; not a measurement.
{"fragment": "cyclo[C(C(CH3)2)CHCHC(CH3)(O)CHCH]", "formula": "C10H13O", "face": "Ru(10-11)", "about": "Part of a network of reactions for the thermal atomic layer deposition of Ru on itself. The slab was cut from the crystal at rev-vdW-DF2's lattice (a = 2.711, c = 4.276 Å), and is 6.5 Å thick, with its lowest 50% of atoms held. In rev-vdW-DF2 its surface energy is 10% above that of the lowest face that was tried, (0001). In rev-vdW-DF2's tests of this slab with Cl, CO and an adatom, a finer k-mesh than the energies' moved an energy of adsorption by up to 0.02 eV (1.0%), a wider cell (where the site was the same) by 0.008 eV (0.4%), and more held layers by 0.09 eV (4.8%), where the percentages are of those energies' mean size.", "method": "Plane-wave PAW DFT. rev-vdW-DF2 made the structures and vibrations, from starts that learned potentials proposed, and r²SCAN+rVV10, optB88-vdW and RPBE are single points on those structures. optB88-vdW is close kin to rev-vdW-DF2, so their agreement shows little, and RPBE has no dispersion, so it binds large fragments too weakly. A star marks what is adsorbed. Each fragment is alone in its cell on a clean face, where a film that grows is crowded and rough. Energies are electronic, with no zero-point energy unless they say so. The slab is Ru96, with its lowest 48 atoms held, in a cell of 1.59 nm² by 25 Å, with a dipole correction. Its k-mesh is 2×2 shifted for structures and 2×2 shifted for energies, which are extrapolated from a Gaussian smearing of 0.2 eV. Each energy had a search for lower electronic states. rev-vdW-DF2's also tested for a magnet, and the other methods have spin only where it found one. Free molecules and solids were relaxed in rev-vdW-DF2 too, in cells and meshes of their own, and each method has one cutoff for them and the slab. Atoms count as bonded within 1.22 times the sum of their covalent radii plus 0.1 Å, and hollows of different stacking aren't told apart. Wavenumbers are with the slab held still, so by the reduced mass the stretch of a bond to one of its atoms is too low, by up to about half where that atom is much the lighter.", "search": "The learned potential PET-MAD relaxed 112 starts, which were made by docking it at random sites. It then tried 96 changes to the lowest. Another learned potential relaxed 144 more starts. DFT relaxed 4 of the proposed structures.", "known_errors": ["Against 9 binding energies of H, O and small molecules on Ru, Rh and Ir, derived from measurements, the mean absolute error was 0.33 eV (29% of the mean size) in rev-vdW-DF2, 0.49 (43%) in r²SCAN+rVV10, 0.33 (29%) in optB88-vdW and 0.29 (25%) in RPBE. In rev-vdW-DF2, all of them were too strong. RPBE's error is mostly that of NH₃ and two alkanes, which it binds too weakly or not at all. In rev-vdW-DF2, 7 differences between them of over 0.2 eV (0.61 on average) were 25% off, and 100% had the right sign. So rev-vdW-DF2 missed our pass mark (0.2 eV and 25%, with differences under 50% off and 85% right in sign). Trends between faces are barely tested. No measured case had a halogen, a precursor or a large ligand, or was on Mo or a compound.", "A random 75 early fragments were searched again, about three times as hard and from another seed. In rev-vdW-DF2 that found a state over 0.1 eV lower (3% of a mean formation energy) in 6 of them, by at most 0.8 eV. The larger ones among them had had about 50 to 65 starts on PET-MAD, where later ones have 112."], "first_starts_that_became_something_else_on_PET-MAD": {"CH3C(CH3)C(CHCH)CHCHC(CH3)O*": 15, "cyclo[C(C(CH3)2)CCHC(CH3)(O)CHCH]* + H*": 6, "[CH3][C]([CH3])[C]1[CH][CH][C]2([CH3])[O][CH]2[CH]1*": 4, "[CH3][C]([CH3])[C]1[C][CH]2[O][C]2([CH3])[CH][CH]1* + H*": 2, "others": 5}, "formation_energy_eV": {"reaction": "10 CH4(g) + H2O(g) → cyclo[C(C(CH3)2)CHCHC(CH3)(O)CHCH]* + 14.5 H2(g)", "rev-vdW-DF2": 6.31, "r²SCAN+rVV10": 7.08, "optB88-vdW": 6.38, "RPBE": 10.68, "range": "4.37 eV, 57% of their mean size (0.77 eV without RPBE)", "signs": "agree"}, "in_rev-vdW-DF2": {"bonded": "C to 1 Ru (×6); O to 2 Ru", "bonds_to_the_slab_Å": {"C5–Ru(s)": [2.24], "C10–Ru(s)": [2.21], "C11–Ru(s)": [2.24], "C13–Ru(s)": [2.24], "O20–Ru(s)": [2.04, 2.18], "C21–Ru(s)": [2.14], "C23–Ru(s)": [2.28]}, "own_bonds_Å": {"C1–C5": 1.52, "C5–C6": 1.51, "C5–C10": 1.45, "C10–C11": 1.46, "C11–C13": 1.43, "C13–C15": 1.53, "C15–C16": 1.53, "C15–O20": 1.46, "C15–C21": 1.52, "C10–C23": 1.47, "C21–C23": 1.45}, "bader_charge_e": -0.97, "bader_charges_e": {"C1": 0.02, "C5": -0.08, "C6": -0.01, "C10": -0.09, "C11": -0.11, "C13": -0.13, "C15": 0.48, "C16": 0.02, "O20": -0.96, "C21": -0.17, "C23": -0.14}, "work_function_eV": {"clean": 5.2, "with_it": 4.33}, "d_band_centre_of_the_bonded_atoms_when_clean_eV": -1.37, "largest_move_of_a_slab_atom_Å": 0.18, "wavenumbers_cm-1": "77 98 113 162 166 196 207 227 249 268 275 294 330 350 364 403 408 439 451 514 530 544 566 622 645 705 782 815 825 843 878 902 925 930 941 1009 1019 1021 1030 1052 1077 1113 1153 1198 1243 1270 1301 1330 1338 1345 1352 1355 1373 1416 1425 1432 1434 1439 1468 2620 2636 2883 2892 2926 2938 2967 2999 3011 3017 3021 3026 3086", "poses_and_their_eV_above_it_on_the_structures_mesh": [["C to 1 Ru (×6); O to 2 Ru", 0.0], ["C to 1 Ru (×6); O to 2 Ru", 0.06], ["C to 1 Ru (×4); C to 2 Ru (×2); O to 2 Ru", 0.06]], "structure_Å": "C1 0.00 0.00 2.88; H2 -0.17 -1.01 2.46; H3 1.05 0.26 2.68; H4 -0.13 -0.05 3.98; C5 -0.91 1.06 2.29; C6 -0.43 2.45 2.65; H7 0.55 2.69 2.14; H8 -1.14 3.26 2.45; H9 -0.16 2.50 3.72; C10 -2.32 0.78 2.12; C11 -2.83 -0.59 2.22; H12 -2.17 -1.35 2.66; C13 -4.23 -0.87 2.14; H14 -4.56 -1.82 2.58; C15 -5.28 0.23 2.26; C16 -5.74 0.38 3.71; H17 -6.14 -0.57 4.08; H18 -6.54 1.14 3.77; H19 -4.90 0.69 4.35; O20 -6.45 -0.18 1.50; C21 -4.73 1.55 1.73; H22 -5.37 2.43 2.01; C23 -3.31 1.81 1.80; H24 -3.02 2.86 1.97; Ru(s) -1.40 0.81 0.12; Ru(s) -3.29 -1.30 0.15; Ru(s) -5.85 -0.84 -0.33; Ru(s) -7.81 0.84 0.14; Ru(s) -4.04 1.26 -0.29"}, "run_times": ["a search for a fragment's poses with the learned potential PET-MAD (120 atoms): 805 s on 16 vCPUs (Intel Xeon).", "relaxations with a learned potential, and not DFT (120 atoms): 29 s on one shared H100.", "rev-vdW-DF2 relaxation of a slab, 5 runs (96 to 120 atoms): 107 to 2,250 s each on 16 vCPUs (AMD EPYC, Intel Xeon).", "rev-vdW-DF2 single point on a slab, with a search for lower electronic states, 3 runs (96 to 120 atoms): 45 to 971 s each on 16 vCPUs (AMD EPYC, Intel Xeon).", "r²SCAN+rVV10 single point on a slab, with a search for lower electronic states, 2 runs (96 to 120 atoms): 422 to 1,349 s each on 16 vCPUs (Intel Xeon).", "optB88-vdW single point on a slab, with a search for lower electronic states, 2 runs (96 to 120 atoms): 58 to 82 s each on 16 vCPUs (AMD EPYC).", "RPBE single point on a slab, with a search for lower electronic states, 2 runs (96 to 120 atoms): 39 to 102 s each on 16 vCPUs (AMD EPYC, Intel Xeon).", "rev-vdW-DF2 force constants of an adsorbate by finite differences in the DFT code, 4 runs (120 atoms): 1,287 to 4,635 s each on 16 vCPUs (AMD EPYC, Intel Xeon)."]}